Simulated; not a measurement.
{"formula": "Sc2Co5SnB2", "space_group": "P4/mbm", "property": "Mössbauer parameters", "of": {"nucleus": "119Sn"}, "method": {"name": "r²SCAN", "program": "dft", "known_error": "In our tests its isomer shifts missed 27 measured ones by 0.12 mm/s on average, and its splittings were typically a quarter off, and too large for tin(II)."}, "notes": ["The parameters are for atoms at rest. Velocities are for the γ ray of 23.87 keV. The splitting has the sign of eQVzz, for the excited level's tabulated quadrupole moment Q of −132 mb (Stone, IAEA, INDC(NDS)-0833, 2021).", "The hyperfine field rests on the calculated magnetic order, leaves out its orbital and dipolar parts, and isn't given as a value. At Sb in Pd₂MnSb it was 15% too large (Phys. Rev. C 13, OSTI 7362589).", "The isomer shift is against CaSnO₃ or SnO₂, from the density at the nucleus by a straight line that is fitted to the measured shifts of 27 sites. How well it ranks similar crystals hasn't been tested.", "Spin–orbit coupling is left out, which can move the gradients at and beside Sn. In our tests it moved some heavy elements' by next to nothing, and Bi's in Bi₂Se₃ by over half.", "The gradients are those of the magnetic state, whose order, uneven filling of the orbitals or slight distortion can give a site a gradient or an asymmetry that the structure's symmetry forbids.", "The remaining notes are on the crystal's structure and ground state.", "r²SCAN puts the magnetic metals Cr, Fe and Co too low in energy beside many of their compounds, so one that has been made can seem unstable, most of all where that element is among its competing phases.", "r²SCAN can give a metal moments that are too large, or that the real one lacks, and can choose the wrong order."], "caution": "The crystal's structure or ground state is in some doubt; see the notes after the results.", "structure": {"cell": {"a": 8.86, "c": 3}, "sites": [["Sc", "4g", 0.1768, 0.6768, 0], ["Co", "2c", 0, 0.5, 0.5], ["Co", "8j", 0.0695, 0.2303, 0.5], ["Sn", "2a", 0, 0, 0], ["B", "4g", 0.3821, 0.8821, 0]], "relaxed_in": "r²SCAN", "starting_structure": "a calculated one from the Alexandria database"}, "values": {"sites": {"Sn": {"isomer_shift_mm_per_s": 1.33, "quadrupole_splitting_mm_per_s": -1.01, "Vzz_1e21_V_per_m2": 12.1, "asymmetry": 0, "Vzz_axis": "along c", "contact_hyperfine_field_T": null}}}, "ground_state": {"method": "r²SCAN", "program": "dft", "energy_above_hull_meV_per_atom": 12, "magnetic_order": "ferrimagnetic", "kind_of_order_is_decided_in_this_method": false}, "notes_on_the_results": {"notes": ["At Sn the calculation gives a contact hyperfine field of +13.0 T, counted as positive along the crystal's net spin moment.", "By Löwdin's projections, Sn's valence shell holds 1.33 s and 3.13 p electrons, of which the p orbital along the axis of Vzz holds 0.90 electrons, and the two across it 1.12 each on average. These counts move charge from anions to cations, so they compare only between sites with like neighbours, and to about 0.03 electron. In our tests such counts followed large changes of a gradient, but not always those of about 10%. In a few test crystals an s electron was worth about +3.6 mm/s of shift, and a p electron −0.4.", "The remaining notes are on the crystal's structure and ground state.", "The magnetic order is undecided, since the lowest states are too close to rank with confidence."]}, "run_times": {"this_property": ["r²SCAN single point with electric field gradients, 3 runs (20 atoms, spin-polarised): from 2.5 min (750 k-points) to 7.2 min (352 k-points) on 16 vCPUs, summing to 13 min.", "r²SCAN single point (20 atoms, 352 k-points, spin-polarised): 7.0 min on 16 vCPUs (AMD EPYC).", "Together these used 5.4 vCPU-hours."]}}